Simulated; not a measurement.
{"formula": "CaAuZnSi2", "space_group": "I-4m2", "property": "surface energy and work function", "of": {"face": "(1 1 2)", "termination": "Si, with CaAuZn at 0.58 Å beneath it as cut"}, "method": {"name": "r²SCAN on a slab", "program": "dft", "known_error": "In our r²SCAN tests, work functions were 0.2 eV too low on average and up to 0.7 (37 faces of 16 crystals), and five elements' mean surface energies within 21% of measurement; compounds' are untested."}, "notes": ["The surface stress is rough: in our test on one face of a metal, it went from 0.8 to 1.9 N/m with the mesh and the thickness.", "The cut breaks 11.3 Ca–Si (3.18 Å), 5.7 Au–Si (2.53 Å), 5.7 Au–Zn (2.96 Å), 5.7 Ca–Au (3.33 Å), 5.7 Ca–Zn (3.33 Å) and 5.7 Zn–Si (2.53 Å) bonds per nm², for the two new faces together.", "The slab is bare and stoichiometric. A learned potential (PET-OMat) chose its cut and starting positions, from which r²SCAN relaxed it. A reconstruction may have been missed, and no other thickness was tried.", "The values leave out spin–orbit coupling."], "structure": {"cell": {"a": 4.19, "c": 10.347}, "sites": [["Ca", "2a", 0, 0, 0], ["Au", "2c", 0, 0.5, 0.25], ["Zn", "2d", 0, 0.5, 0.75], ["Si", "4e", 0, 0, 0.3879]], "relaxed_in": "r²SCAN", "starting_structure": "a calculated one from the Open Quantum Materials Database", "slab": {"atoms": 30, "thickness_A": 15.4, "surface_cell": {"a": 5.96, "b": 5.93, "gamma": 90.0}}}, "values": {"surface_energy_J_per_m2": 0.96, "work_function_eV": 4.37, "tensile_surface_stress_averaged_over_directions_N_per_m": 1.6, "outer_atoms_move_out_from_slab_middle_A": {"Si": 0.08}}, "ground_state": {"method": "r²SCAN", "program": "dft", "energy_above_hull_meV_per_atom": 10, "magnetic_order": "none"}, "run_times": {"this_property": ["The learned potential PET-OMat, first guess at the structure, which DFT may not use (5 atoms): 13 s on 4 vCPUs (Intel Xeon).", "The learned potential PET-OMat, screening and relaxations of candidate slabs, 3 runs (at most 112 atoms): from 35 s (1 face) to 3.1 min (12 faces) on 16 vCPUs, summing to 4.3 min.", "r²SCAN relaxation in a fixed cell, 4 runs (cell with vacuum): from 31 s to 83 s (both of those: 30 atoms, 49 k-points, 5 steps) on 16 vCPUs, summing to 4.2 min.", "r²SCAN single point, 6 runs: from 21 s (10 atoms, 1,105 k-points) to 77 s (30 atoms, 100 k-points, cell with vacuum) on 16 vCPUs, summing to 5.7 min.", "r²SCAN single point, 2 runs (5 atoms): 72 s (2,873 k-points) and 2.1 min (2,600 k-points) on 4 vCPUs (Intel Xeon).", "Together these used 4.0 vCPU-hours.", "These runs were for 4 cuts of its faces together."]}}